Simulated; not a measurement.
{"formula": "GeO2", "space_group": "P6_322", "property": "effective masses", "method": {"name": "r²SCAN without spin–orbit coupling or phonons, as the bare bands' conductivity masses, averaged over each edge's carriers at 300 K", "program": "The DFT code and BoltzTraP2 26.3.1", "known_error": "We have no test on bands as narrow as its holes', whose masses depend strongly on the functional, and whose real carriers often hop as small polarons, while in our tests the electrons' masses of 12 semiconductors were 8% off HSE06's."}, "notes": ["A carrier's mass is the harmonic mean over directions.", "The distance to the next band is the least at one k-point, among the states within 0.1 eV of the edge.", "Coordinates of k are in the reciprocal axes of the conventional cell.", "The remaining notes are on the crystal's structure and ground state.", "The gap in r²SCAN is typically 20 to 30% too narrow, by our tests."], "caution": "Some of these results are doubtful; see the notes after them.", "structure": {"cell": {"a": 5.139, "c": 9.193}, "sites": [["Ge", "4f", "1/3", "2/3", 0.0632], ["O", "2c", "1/3", "2/3", 0.25], ["O", "6g", 0.3636, 0, 0]], "relaxed_in": "r²SCAN", "starting_structure": "a calculated one from the Alexandria database"}, "values": {"electron_mass_mₑ": 0.47, "electron_masses_by_direction_mₑ": {"in the ab plane": 0.49, "along c": 0.42}, "electron_density_of_states_mass_mₑ": 0.46, "effective_density_of_conduction_states_at_300_K_per_cm3": 7.9e+18, "conduction_bottom_at": "Γ", "distance_to_the_next_conduction_band_eV": 1.6, "hole_mass_mₑ": 3.6, "hole_masses_by_direction_mₑ": {"in the ab plane": 6.3, "along c": 1.9}, "hole_density_of_states_mass_mₑ": 5.5, "effective_density_of_valence_states_at_300_K_per_cm3": 3.2e+20, "valence_top_at": "near k = (0, 0, 0.33)", "distance_to_the_next_valence_band_eV": 0.0}, "ground_state": {"method": "r²SCAN", "program": "dft", "energy_above_hull_meV_per_atom": 114, "magnetic_order": "none"}, "notes_on_the_results": {"notes": ["A check of the slopes at some points suggests that the interpolation makes the holes about 7% too light.", "The remaining notes are on the crystal's structure and ground state.", "The crystal lies 114 meV per atom above another structure of this formula, one from the Materials Project in space group P4_2/mnm."]}, "run_times": {"this_property": ["r²SCAN single point with band energies, 2 runs (12 atoms, 75 k-points): 8 s (bands at 30 k-points) and 12 s (bands at 44 k-points) on 4 vCPUs (AMD EPYC).", "r²SCAN single point with band energies, 4 runs (12 atoms, 75 k-points): from 9 s (bands at 150 k-points) to 13 s (bands at 320 k-points) on 16 vCPUs, summing to 44 s.", "BoltzTraP2, band interpolation and Boltzmann transport (12 atoms, 5 bands, 316 irreducible k-points): 23 s on 4 vCPUs (AMD EPYC).", "Together these used 15 vCPU-minutes."]}}